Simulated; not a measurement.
{"formula": "Mg4Ga15Al", "space_group": "P4/mmm", "property": "optical response and colour of a metal", "method": {"name": "r²SCAN", "program": "dft", "known_error": "In our tests on 21 metals, its reflectance near 633 nm missed the measured one by 4 percentage points in the median, but by 19 to 28 in copper, TiN and AuAl₂, and in an earlier test by 38 in VN."}, "notes": ["The spectrum is that of independent particles, without local fields or spin–orbit coupling. The free electrons' damping isn't calculated, but taken as 0.1 eV. The transitions between bands are smeared by 0.1 eV, and their lifetimes, which would smooth peaks and dips, are left out.", "A reflectance is a flat surface's at normal incidence, and the colour is that of its mirror reflection in daylight. They and ε are means over polarisations. The film is free-standing and has that mean ε, and the sunlight is AM1.5G. The sphere is far smaller than the wavelength, and a value for a range is a mean over photon energy.", "The lowest plasmon is taken as the first energy at which ε₁ rises through zero with an ε₂ under 2, or under 5 if that zero is sharp. The strongest peak of energy loss can lie far higher. Over 8 eV ε₁ often grazes zero, so the plasmon can be many eV wide, and another zero could have counted. Its energy hasn't been tested against measurement."], "values": {"unscreened_plasma_energy_of_free_electrons_eV": 9.02, "least_unscreened_plasma_energy_over_polarisations_eV": 8.42, "polarisation_of_plasmon_and_onset": "none, as they are those of the mean ε", "lowest_plasmon_eV": 13.77, "interband_onset_eV": null, "reflectance_percent": {"450 nm": 89, "550 nm": 89, "633 nm": 90, "650 nm": 90}, "permittivity_at_633_nm": {"ε1": -50, "ε2": 21}, "interband_ε2": {"0.5 eV": 173, "0.75 eV": 135, "1 eV": 120, "1.25 eV": 65, "1.5 eV": 36, "2 eV": 19, "3 eV": 6.6, "5 eV": 1.6}, "plasmonic_quality_−ε1/ε2_at_633_nm": 2.4, "colour_CIELAB": {"L*": 96, "a*": 0, "b*": 0, "C*": 0}, "sunlight_absorbed_by_an_opaque_piece_percent": 10, "daylight_through_a_10_nm_film_percent": 10, "width_of_hyperbolic_range_eV": 0.0, "absorption_of_a_small_sphere_in_water_um2_per_um3": {"400 to 700 nm": 3.1, "700 to 1350 nm": 0.7}, "mean_interband_ε2_from_800_to_2500_nm": 102}, "structure": {"cell": {"a": 4.158, "c": 20.461}, "sites": [["Mg", "2g", 0, 0, 0.1985], ["Mg", "2g", 0, 0, 0.3993], ["Ga", "1c", 0.5, 0.5, 0], ["Ga", "2e", 0, 0.5, 0.5], ["Ga", "2h", 0.5, 0.5, 0.1981], ["Ga", "2h", 0.5, 0.5, 0.3989], ["Ga", "4i", 0, 0.5, 0.0965], ["Ga", "4i", 0, 0.5, 0.2988], ["Al", "1a", 0, 0, 0]], "relaxed_in": "r²SCAN", "starting_structure": "a calculated one from the Alexandria database"}, "ground_state": {"method": "r²SCAN", "program": "dft", "energy_above_hull_meV_per_atom": 88, "magnetic_order": "none"}, "notes_on_the_results": {"notes": ["The free electrons' plasma energy is 9.02 eV (9.3 across c and 8.4 along c). With the transitions between bands, the lowest plasmon lies at 13.77 eV, where the mean ε₁ rises through zero and ε₂, with the free electrons' part, is 0.05.", "The mean ε₂ of the transitions between bands is already over 1 at 0.3 eV, the lowest energy that is looked at, so no onset is given. A clear window, in which it stays under 1 just above the plasmon, is looked for only where the plasmon lies under 5 eV.", "The absorption of a small sphere of it in water has no strong, clear peak between 0.5 and 5 eV, but rises to 35 μm² per μm³ by 5 eV. The sphere's plasmon needs ε₁ near −3.5 and a small ε₂."]}, "run_times": {"this_property": ["r²SCAN single point with independent-particle optics (20 atoms, 256 k-points, 128-point k-mesh for the optics, 229 bands, k·p interpolation between the k-points): 94 s on 16 vCPUs (AMD EPYC)."]}}